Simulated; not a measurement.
{"formula": "TiRuRhGa", "space_group": "F-43m", "property": "surface energy and work function", "of": {"face": "(1 1 1)", "terminations": ["half a plane of Ti, with Rh at 0.87 Å beneath it as cut", "half a plane of Ti, with Ru at 0.87 Å beneath it as cut"]}, "method": {"name": "r²SCAN on a slab", "program": "dft", "known_error": "In our r²SCAN tests, work functions were 0.2 eV too low on average and up to 0.7 (37 faces of 16 crystals), and five elements' mean surface energies within 21% of measurement; compounds' are untested."}, "notes": ["The surface stress is rough: in our test on one face of a metal, it went from 0.8 to 1.9 N/m with the mesh and the thickness.", "The cut leaves half of one plane on each side, and a face that ends in a whole plane can have very different values.", "The cut breaks 18.9 Ru–Rh (3.03 Å), 18.9 Ti–Ga (3.03 Å), 12.6 Ti–Rh (2.62 Å), 12.6 Ti–Ru (2.62 Å), 6.3 Rh–Ga (2.62 Å) and 6.3 Ru–Ga (2.62 Å) bonds per nm², for the two new faces together.", "The slab's two sides differ, so its energy and stress are their means, and any pair of numbers is in the order of the terminations.", "The slab is bare and stoichiometric. A learned potential (PET-OMat) chose its cut and starting positions, from which r²SCAN relaxed it, with its middle held. A reconstruction may have been missed, and no other thickness was tried."], "structure": {"cell": {"a": 6.054}, "sites": [["Ti", "4a", 0, 0, 0], ["Ru", "4c", 0.25, 0.25, 0.25], ["Rh", "4d", 0.75, 0.75, 0.75], ["Ga", "4b", 0.5, 0.5, 0.5]], "relaxed_in": "r²SCAN", "starting_structure": "a calculated one from the Alexandria database", "slab": {"atoms": 32, "thickness_A": 14.0, "surface_cell": {"a": 4.28, "b": 7.41, "gamma": 90.0}}}, "values": {"mean_surface_energy_J_per_m2": 2.89, "work_function_eV": [3.36, 3.4], "mean_tensile_surface_stress_averaged_over_directions_N_per_m": 1.3, "outer_atoms_move_out_from_slab_middle_A": [{"Ti": -0.27}, {"Ti": -0.26}]}, "ground_state": {"method": "r²SCAN", "program": "dft", "energy_above_hull_meV_per_atom": 0, "magnetic_order": "none"}, "notes_on_the_results": {"notes": ["Another cut of this face gives 3.02 J/m², as the mean of its two sides.", "Another cut of this face gives 2.92 J/m², as the mean of its two sides."]}, "run_times": {"this_property": ["The learned potential PET-OMat, first guess at the structure, which DFT may not use (4 atoms): 9 s on 4 vCPUs (AMD EPYC).", "The learned potential PET-OMat, screening and relaxations of candidate slabs, 3 runs (at most 112 atoms): from 19 s (1 face) to 55 s (8 faces) on 16 vCPUs, summing to 1.7 min.", "r²SCAN relaxation in a fixed cell, 6 runs (cell with vacuum): from 24 s (16 atoms, 81 k-points, 5 steps) to 2.2 min (40 atoms, 36 k-points, 6 steps) on 16 vCPUs (Intel Xeon), summing to 7.9 min.", "r²SCAN single point, 6 runs: from 18 s (20 atoms, 169 k-points, cell with vacuum) to 2.3 min (32 atoms, 104 k-points, cell with vacuum) on 16 vCPUs, summing to 7.5 min.", "r²SCAN single point, 5 runs: from 52 s (16 atoms, 169 k-points, cell with vacuum) to 2.4 min (4 atoms, 3,627 k-points) on 4 vCPUs (Intel Xeon), summing to 7.0 min.", "Together these used 5.0 vCPU-hours.", "These runs were for 6 cuts of its faces together."]}}